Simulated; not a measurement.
{"formula": "ZrSb2", "space_group": "Pnnm", "property": "orbital make-up of the electronic states", "method": {"name": "r²SCAN, with Löwdin's projections of the states", "program": "our DFT code", "known_error": "In our tests on 61 crystals, our DFT code and VASP agreed within 0.05 eV on a centre and 1 point on a share nine times in ten, but another choice of orbitals often changes a share by 10 to 60% of itself, and typically moves a centre by 0.1 eV, or by 0.3 for an early metal's d and 0.7 for a metal's p."}, "notes": ["Our DFT code projects the states on free atoms' orbitals, made orthogonal by Löwdin's method, and our own script averages over energy, so counts and shares are approximate.", "A shell's centre is the mean energy of the middle 80% of its filled states, over all its element's atoms, and its marks are the means around their 10% and 90% points. Its count includes its share of the bonds, so a formally empty shell has one too.", "Energies are from the Fermi level, and states are counted down to −17 eV. A shell may have gaps between its marks, so its centre is a mean and needn't be a level. Weight in a distant band can pull a mark far out, and the centre too.", "Densities of states are of both spins, and are converged to about 5%, except beside narrow peaks and in dips. Those at the Fermi level are averaged over about 0.1 eV, so beside a steep edge they take in its tail.", "The rest of the states lies in shells that aren't named, such as most elements' outer s, or in no orbital, as between the atoms. Most metals' empty p shells aren't projected on, so their neighbours' counts and shares take in part of that weight.", "These states are calculated without spin–orbit coupling, which would split Sb 5p."], "structure": {"cell": {"a": 10.059, "b": 15.064, "c": 3.924}, "sites": [["Zr", "4g", 0.0198, 0.2509, 0], ["Zr", "4g", 0.1689, 0.5071, 0], ["Sb", "4g", 0.1163, 0.0582, 0], ["Sb", "4g", 0.2714, 0.6978, 0], ["Sb", "4g", 0.3366, 0.3408, 0], ["Sb", "4g", 0.4883, 0.8976, 0]], "relaxed_in": "r²SCAN", "starting_structure": "a measured one from the Crystallography Open Database"}, "values": {"filled_shells": {"Zr 4d": {"electrons_per_atom": 3.2, "centre_eV": -2.42, "lower_mark_eV": -7.1, "upper_mark_eV": -0.7}, "Sb 5s": {"electrons_per_atom": 1.6, "centre_eV": -9.67, "lower_mark_eV": -11.6, "upper_mark_eV": -5.6}, "Sb 5p": {"electrons_per_atom": 3.4, "centre_eV": -3.24, "lower_mark_eV": -6.6, "upper_mark_eV": -1.2}}, "states_at_the_fermi_level_per_eV_per_atom": 0.17, "mean_states_per_eV_per_atom_in_ranges_from_the_fermi_level": {"−1.5 to 0 eV": 0.44, "−0.3 to 0 eV": 0.23, "0 to 0.3 eV": 0.23, "0 to 1.5 eV": 0.51}, "shares_at_the_fermi_level_percent": {"Sb 5p": 46, "Zr 4d": 45, "Sb 5s": 5, "the rest": 4}, "states_at_the_fermi_level_per_eV_per_atom_of_its_element": {"Zr 4d": 0.23, "Sb 5s": 0.012, "Sb 5p": 0.12}}, "ground_state": {"method": "r²SCAN", "program": "our DFT code", "energy_above_hull_meV_per_atom": 0, "magnetic_order": "none"}, "notes_on_the_results": {"notes": ["Within 1.5 eV of the Fermi level the density of states, per eV and atom and averaged over about 0.1 eV, is highest (0.81) at the upper end of that range. Within 1.5 eV of the Fermi level it is lowest (0.17) at the Fermi level."]}, "run_times": {"this_property": ["Our DFT code, r²SCAN single point with density of states (24 atoms, 108 k-points, 595-point k-mesh for the density of states): 2.1 min on 16 vCPUs (AMD EPYC)."]}}